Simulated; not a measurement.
{"formula": "La6MoO12", "space_group": "R-3", "property": "point defect", "of": {"defect": "interstitial Mo"}, "method": {"name": "HSE06 supercell at one k-point, with the atoms held where r²SCAN left them after a search in PBEsol, and corrected for its size", "program": "VASP 6.6.1, with our DFT code for the band gap and the permittivities, and pydefect 0.10.1 for the correction", "known_error": "This sort of defect wasn't checked systematically, but donors' levels deeper than 0.1 eV were 0.3 eV from measured ones on average, and anion vacancies' 0.5 eV."}, "notes": ["Charges from +6 to +2 were calculated, in a supercell of 57 atoms whose images lie 9.9 Å apart. There, at one mean-value k-point, away from Γ, VASP relaxed 16 defect structures with PBEsol, and then, with r²SCAN, the best at each charge that the defect held. A relaxation stops, often at its first step in the second functional, once it is predicted to gain under 4 meV more in the first or 8 meV in the second, and that gain is counted. One that runs out of steps may have up to 50 meV left. The size correction (after Kumagai and Oba) uses a static permittivity of 22 to 36 by axis.", "VASP then ran HSE06 on five of the defect's structures and on the perfect cell, with the atoms held. Those are the states that were stable in r²SCAN or might become so, with any other spin that lay lowest in PBEsol but that neither of the two could hold, and the hybrid hasn't tested any other charge. The valence-band top is the perfect cell's highest level, moved by r²SCAN's step from its k-point to the true top, and the gap of 3.7 eV is HSE06's by our DFT code.", "Each charge's spin was chosen at a k-point that splits degenerate levels, and in PBEsol unless another came close there, so a higher one may be the true one. Only its likeliest places were calculated, so a lower one may have been missed. Only the nearest neighbours are listed, so longer bonds may be left out.", "The remaining notes are on the crystal's structure and ground state.", "The gap in r²SCAN is typically 20 to 30% too narrow, by our tests."], "caution": "Some of these results are doubtful; see the notes after them.", "values": {"host_band_gap_eV": 3.72, "stable_charges": null, "transition_levels": [{"charges": "+6/+5", "above_valence_band_eV": 1.62, "below_conduction_band_eV": 2.1}, {"charges": "+5/+4", "above_valence_band_eV": 1.99, "below_conduction_band_eV": 1.74}, {"charges": "+4/+3", "above_valence_band_eV": 2.39, "below_conduction_band_eV": 1.33}, {"charges": "+3/+2", "above_valence_band_eV": 2.59, "below_conduction_band_eV": 1.13}, {"charges": "+2/+1", "above_valence_band_eV": null, "below_conduction_band_eV": null}, {"charges": "+1/0", "above_valence_band_eV": null, "below_conduction_band_eV": null}]}, "structure": {"cell": {"a": 10.294, "c": 9.939}, "sites": [["La", "18f", 0.0482, 0.2566, 0.6486], ["Mo", "3a", 0, 0, 0], ["O", "18f", 0.0375, 0.2277, 0.4046], ["O", "18f", 0.0403, 0.1754, 0.8939]], "relaxed_in": "r²SCAN", "starting_structure": "a calculated one from the Alexandria database"}, "ground_state": {"method": "r²SCAN", "program": "our DFT code", "energy_above_hull_meV_per_atom": 8, "magnetic_order": "none"}, "notes_on_the_results": {"notes": ["As the Fermi level rises through the gap, the defect's charge seems to go from +6 to +5, then +4, then +3, then +2, then +1, then 0. (+6/+5) lies 1.62 eV above the valence-band top and 2.10 eV below the conduction-band bottom. (+5/+4) lies 1.99 eV above the valence-band top and 1.74 eV below the conduction-band bottom. (+4/+3) lies 2.39 eV above the valence-band top and 1.33 eV below the conduction-band bottom. (+3/+2) lies 2.59 eV above the valence-band top and 1.13 eV below the conduction-band bottom. (+2/+1) isn't settled: at a charge of +1, a further electron may well be held like the one before it, but this method can't show by how much. (+1/0) isn't settled: at a charge of +1, a further electron may well be held like the one before it, but this method can't show by how much. It isn't known whether the defect can turn negative.", "Counting from the valence-band top, the study from r²SCAN's energies, in the same gap, has (+6/+5) at 1.80 eV; (+5/+4) at 2.03 eV; (+4/+3) at 2.53 eV; (+3/+2) at 2.66 eV; (+2/+1) not settled; (+1/0) not settled. Not all of that study's levels are settled.", "At a charge of +4, it has 6 O at 1.96 to 2.02 Å, and 3 O atoms have moved 1.0 Å towards it. At a charge of +3, with one unpaired electron and 78% of the atoms' spin on one Mo, it has 6 O at 1.99 to 2.10 Å, and 3 O atoms have moved 0.8 to 0.9 Å towards it. At a charge of +5, with one unpaired electron and 80% of the atoms' spin on one Mo, it has 6 O at 1.90 to 2.03 Å. At a charge of +2, with two unpaired electrons and 78% of the atoms' spin on one Mo, it has 6 O at 2.14 Å and 1 Mo at 2.47 Å, and 3 O atoms have moved 0.7 Å towards it. At a charge of +6, it has 6 O at 1.92 Å.", "Where Mo has a partly filled d or f shell, its levels are less sure, since its structures and spins come from semilocal functionals, and a hybrid too can misplace such a shell. At a charge of +6 the correction for the cell's size is 4.2 eV. It takes the charge as a point, and hasn't been tested here at so high a charge, so what rests on that state is less sure than usual.", "In r²SCAN another spin lay about as low at a charge of +4. The hybrid may not have been run with that spin, so such a charge may be more stable than it seems here.", "The charge +3 is stable by only 0.10 eV, which is within this method's error, so it may not be stable at all. In such a compound of Mo, HSE06's gap may be too wide as well as too narrow, and the levels' depths err with it."]}, "run_times": {"this_property": ["Our DFT code, r²SCAN single point (19 atoms, 54 k-points): 9 s on 4 vCPUs (Intel Xeon 6975P-C).", "Our DFT code, HSE06 single point with band energies (19 atoms, 54 k-points, bands at 2 k-points): 2.5 min on 16 vCPUs (AMD EPYC).", "Our DFT code, r²SCAN single point with band energies (19 atoms, 81 k-points, bands at 4 k-points): 19 s on 4 vCPUs (Intel Xeon Platinum 8488C).", "Our DFT code, r²SCAN DFPT Γ-point phonons, permittivity and Born charges with their ground state (19 atoms, 54 k-points, further k-points of its own for the field's response): 2.0 min on 4 vCPUs (Intel Xeon 6975P-C).", "pydefect, finite-size charge corrections, 27 runs: 2 to 4 s each on 4 vCPUs (AMD EPYC), summing to 74 s.", "Its runs, timed or not, include those on the perfect crystal, and the semilocal search for the defect's structures."]}}